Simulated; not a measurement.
{"material": "amorphous Al₅₉Si₄₁ oxide", "family": "silicate glasses and oxynitrides", "design": {"base": "Al", "second": "Si", "second_percent": 41, "third": null, "third_percent": 0, "fourth": null, "fourth_percent": 0, "nitrogen": 0}, "nominal_atomic_percent": {"Al": 21.81, "O": 63.03, "Si": 15.16}, "method": "The learned potential PET-MAD-S 1.6 cooled 6 melts of about 100 atoms (starting temperature 3800 to 4400 K) at 83 to 97 K/ps, with its pressure corrected to DFT's, to 45% of their starting temperature, and then to 300 K in a few ps. r²SCAN+rVV10 then relaxed each glass's atoms and volume at 0 K. Springs kept the hot anions from pairing. So fast a quench leaves more disorder than a real glass has, and the composition may really crystallise or unmix. VASP then calculated the cells in r²SCAN+rVV10 at one k-point, without spin. A cell counts as relaxed if no force is over 0.15 eV/Å. A learned potential proposes how the ions follow a strain or a field, and directions in which it slides are pinned. That can leave one cell's modulus a fifth too high. The moduli are Voigt's averages, an upper bound. Neighbours are counted within 1.32 times the cation's usual distance to its three nearest anions, and their means are over the cations. The mean bond length averages each kind of bond's median. The formation energy is from the elements' crystals and molecules, whose runs had their own cutoff and k-meshes, with no correction. The electrons' responses are plain r²SCAN's. The spectrum is of independent electrons on a finer mesh, with the empty bands raised by HSE06's shift. Tauc's line is fitted where α is 30,000 to 200,000 per cm, and no gap is given where it ends well below the cells' lowest transitions. The index is at 633 nm, from ε∞ in a finite field, with that spectrum's dispersion.", "check_against_measurements": {"summary": "Against measurements on dense films and bulk glasses of oxides and oxynitrides, this method's mean error, and its root-mean-square error in a change, were: density 1% low and 5% (45 cases); Young's modulus 18% low and 21% (29 cases); index 1% high and 3% (34 cases); dielectric constant κ 3% low and 37% (76 cases); Tauc gap 13% low and 23% (31 cases, and 1 with no value). Over amorphous materials of all sorts, they were 1% high and 2% for 50 bond lengths, and 1% high and 13% for 53 coordination numbers. No formation energy or thermal conductivity was compared.", "properties": {"density": {"bar": "met", "least_change_taken_as_resolved": "12%"}, "Young's modulus": {"bar": "missed, with an error in a change of 21% (23% among films), against a bar of 11% and 64% for predicting no change", "least_change_taken_as_resolved": "26%"}, "refractive index": {"bar": "missed, with an error in a change of 4.1% among films, against a bar of 3.5% and 19% for predicting no change", "least_change_taken_as_resolved": "7%"}, "dielectric constant κ": {"bar": "missed, with an error in a change of 37% (45% among films), against a bar of 15% and 90% for predicting no change", "least_change_taken_as_resolved": "45%"}, "Tauc gap": {"bar": "missed, with an error in a change of 23%, against a bar of 9% and 39% for predicting no change", "least_change_taken_as_resolved": "26%"}, "mean bond length": {"bar": "missed, with an error in a change of 2.7% among films, against a bar of 2% and 22% for predicting no change", "least_change_taken_as_resolved": "4%"}, "mean coordination number": {"bar": "missed, with an error in a change of 13% (15% among films), against a bar of 10% and 69% for predicting no change", "least_change_taken_as_resolved": "17%"}}}, "density_g_per_cm3": {"mean": 2.709, "standard_error": 0.033, "cells": 6}, "youngs_modulus_gpa": {"mean": 103.368, "standard_error": 5.081, "cells": 6}, "refractive_index": {"mean": 1.576, "standard_error": 0.006, "cells": 4}, "static_dielectric_constant": {"mean": 6.331, "standard_error": 0.205, "cells": 4}, "tauc_gap_ev": {"mean": 6.141, "standard_error": 0.072, "cells": 4}, "mean_coordination": {"mean": 4.265, "standard_error": 0.033, "cells": 6}, "mean_bond_length_angstrom": {"mean": 1.732, "standard_error": 0.004, "cells": 6}, "formation_energy_ev_per_atom": {"mean": -3.069, "standard_error": 0.005, "cells": 6}, "reuss_lower_bound_on_youngs_modulus_gpa": 95.051, "neighbours": {"Al": {"O": {"number": 4.447, "median_distance_angstrom": 1.8}}, "O": {"Al": {"number": 1.545, "median_distance_angstrom": 1.8}, "Si": {"number": 0.958, "median_distance_angstrom": 1.621}}, "Si": {"O": {"number": 4.0, "median_distance_angstrom": 1.621}}}, "spectrum": {"note": "Near and below the gap it includes the defect states that so fast a quench leaves.", "photon_energy_ev": [5.1, 5.6, 6.1, 6.6, 7.1, 7.6, 8.1, 8.6, 9.1], "epsilon_2": [0.0, 0.004, 0.011, 0.055, 0.144, 0.26, 0.458, 0.645, 0.821]}, "notes_on_the_results": {"remarks": ["HSE06's highest filled and lowest empty levels at Γ, which may be a defect's, lie 6.08, 5.48, 5.80, 4.96 eV apart in the cells. It puts the six levels on each side of the gap 1.14 eV further apart, on average, than r²SCAN does.", "Tauc's line is fitted to the cells' mean r²SCAN spectrum of independent electrons, raised by that much, where α is 30,000 to 200,000 cm⁻¹. α first reaches 10,000 cm⁻¹ at 6.55 eV and 100,000 cm⁻¹ at 8.10 eV.", "The cells' own indices are 1.578, 1.571, 1.592, 1.563, and those cells' mean density is 2.693 g/cm³."]}, "run_times": ["melt and quench on the learned potential PET-MAD-S 1.6 (with VASP's single points, to correct its pressure), 4 runs (100 atoms): 6,080 to 8,054 s each on 4 vCPUs (AMD EPYC).", "r²SCAN+rVV10 relaxation in VASP, 6 runs (100 to 103 atoms): 155 to 364 s each on 16 vCPUs (AMD EPYC).", "r²SCAN response to a field in VASP, 4 runs (100 to 103 atoms): 439 to 1,642 s each on 16 vCPUs (AMD EPYC, Intel Xeon).", "r²SCAN+rVV10 force constants in VASP, 4 runs (100 to 103 atoms): 349 to 525 s each on 16 vCPUs (AMD EPYC, Intel Xeon).", "r²SCAN+rVV10 elastic constants in VASP, 6 runs (100 to 103 atoms): 542 to 925 s each on 16 vCPUs (AMD EPYC).", "HSE06 levels in VASP, 4 runs (100 to 103 atoms): 79 to 111 s each on 16 vCPUs (AMD EPYC, Intel Xeon).", "r²SCAN optical spectrum in VASP, 4 runs (100 to 103 atoms): 299 to 485 s each on 16 vCPUs (AMD EPYC).", "melt and quench on the learned potential PET-MAD-S 1.6, 2 runs (100 to 103 atoms): 3,908 to 9,399 s each on 4 vCPUs (AMD EPYC, Intel Xeon)."]}